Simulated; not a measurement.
{"formula": "CaLa2RhO6", "space_group": "P2_1/c", "property": "band gap", "method": {"name": "HSE06, without phonons or spin–orbit coupling", "program": "dft", "known_error": "In our one test on a magnet of a 4d or 5d metal HSE06's gap was about 2 eV wider than the measured one, and in 44 magnetic insulators of 3d metals it missed by 0.7 eV on average."}, "notes": ["The least direct gap is taken within one spin.", "An atomic sphere holds only a third to three quarters of a 4d or 5d ion's spin.", "Coordinates of k are in the reciprocal axes of the conventional cell.", "The remaining notes are on the crystal's structure and ground state.", "r²SCAN can choose the wrong magnetic order, or give one to a crystal that really has none."], "caution": "Some of these results are doubtful; see the notes after them.", "structure": {"cell": {"a": 5.667, "b": 5.949, "c": 9.815, "beta": 124.4}, "sites": [["Ca", "2a", 0, 0, 0], ["La", "4e", 0.2678, 0.0577, 0.7502], ["Rh", "2d", 0.5, 0, 0.5], ["O", "4e", 0.1616, 0.0413, 0.2697], ["O", "4e", 0.2683, 0.6859, 0.0514], ["O", "4e", 0.3805, 0.214, 0.0638]], "relaxed_in": "r²SCAN", "starting_structure": "a calculated one from the Alexandria database"}, "values": {"band_gap_eV": 1.66, "gap_type": "indirect, but nearly direct", "valence_top_at": "zone-boundary point k = (0.5, 0, 0)", "conduction_bottom_at": "Γ", "least_direct_gap_eV": 1.69, "least_direct_gap_at": "zone-boundary point k = (0.5, 0, 0)", "sizes_of_the_largest_moments_within_atomic_spheres_μB": {"Rh": 0.59}}, "ground_state": {"method": "r²SCAN", "program": "dft", "energy_above_hull_meV_per_atom": 2, "band_gap_eV": 0.2, "magnetic_order": "ferromagnetic"}, "notes_on_the_results": {"notes": ["Both edges belong to the minority spin.", "HSE06 can hold up moments and open a false gap in a compound of a 4d or 5d metal that is really a metal, as many ruthenates and molybdates are.", "The remaining notes are on the crystal's structure and ground state.", "The ground state leaves out spin–orbit coupling, which is strong on Rh, and can change or remove the moments, and with them the order and any gap."]}, "run_times": {"this_property": ["HSE06 single point with band energies, 2 runs (20 atoms, 36 k-points, spin-polarised): 95 s (bands at 9 k-points) and 1.9 min (bands at 5 k-points) on 16 vCPUs (AMD EPYC)."]}}